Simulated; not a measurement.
{"formula": "Mg3CuZn2", "space_group": "Cmmm", "property": "relaxed structure and formation energy", "method": {"name": "r²SCAN", "program": "dft", "known_error": "On alloys and other crystals with few anions or none in our tests, it missed measured formation enthalpies by 0.05 eV per atom and volumes by 1.5% on average. Its competing phases and elements may have used any of our builds. Put on one zero, their energies agreed within 0.13 meV per atom in nine of ten, but about one magnetic run in fifty ended in another state."}, "notes": ["A learned potential took the relaxation's first steps, and DFT finished it. No distortion of lower symmetry was looked for, except any that an order of spins or orbitals brings, so the crystal may be unstable against one.", "The hull is built from a list of measured and predicted phases of these elements, in the same method. Most of those were relaxed by a learned potential and then loosely by DFT, which in a few left the potential's cell as it was.", "In our tests the cohesive energies of 22 transition metals missed by 0.4 eV per atom on average, and a compound carries its elements' errors in proportion.", "The states at the Fermi level are averaged over about 0.1 eV.", "A label such as Mg1 counts that element's sites, in the structure's order.", "The formation energy is relative to hcp Mg, fcc Cu and hcp Zn.", "Our list of phases has no other structure of this formula, so none was compared."], "structure": {"cell": {"a": 4.598, "b": 13.778, "c": 3.135}, "sites": [["Mg", "2a", 0, 0, 0], ["Mg", "4i", 0, 0.3401, 0], ["Cu", "2c", 0.5, 0, 0.5], ["Zn", "4j", 0, 0.17, 0.5]], "relaxed_in": "r²SCAN", "before_relaxation": {"source": "a calculated one from the Alexandria database", "space_group": "Cmmm", "cell": {"a": 4.691, "b": 13.989, "c": 3.139}, "sites": [["Mg", "2a", 0, 0, 0], ["Mg", "4i", 0, 0.3413, 0], ["Cu", "2c", 0.5, 0, 0.5], ["Zn", "4j", 0, 0.171, 0.5]]}}, "values": {"formation_energy_eV_per_atom": -0.07, "energy_above_hull_meV_per_atom": 81, "cohesive_energy_eV_per_atom": 2.06, "band_gap_eV": 0.0, "states_at_fermi_level_per_eV_per_atom": 0.3, "unenhanced_sommerfeld_coefficient_mJ_per_K2_per_mol_of_atoms": 0.7, "density_g_per_cm3": 4.47, "volume_Å3_per_atom": 16.55, "magnetic_order": "none", "dimensions_of_bonding": 3, "is_polar": false, "nearest_neighbours_Å": {"Mg–Cu": 2.7, "Mg–Zn": 2.79}, "neighbours": {"Mg1": "4 Cu at 2.78 Å, 4 Zn at 2.82 Å and 6 Mg (2 at 3.14 and 4 at 3.18 Å)", "Mg2": "2 Cu at 2.70 Å, 6 Zn (4 at 2.79 and 2 at 2.82 Å) and 4 Mg (2 at 3.14 and 2 at 3.18 Å)", "Cu": "8 Mg (4 at 2.70 and 4 at 2.78 Å) and 2 Cu at 3.14 Å", "Zn": "8 Mg (4 at 2.79 and 4 at 2.82 Å) and 4 Zn (2 at 3.14 and 2 at 3.19 Å)"}, "shortest_distances_of_other_pairs_Å": {"Cu–Zn": 3.28}, "lowest_mixture_of_other_formulas": [{"formula": "Mg2CuZn3", "space_group": "R-3m", "share_of_atoms": 0.5, "formation_energy_eV_per_atom": -0.198, "structure_is_from": "Alexandria"}, {"formula": "MgCuZn", "space_group": "Imma", "share_of_atoms": 0.25, "formation_energy_eV_per_atom": -0.208, "structure_is_from": "the Materials Project"}, {"formula": "Mg", "share_of_atoms": 0.25}], "energy_above_that_mixture_meV_per_atom": 81}, "notes_on_the_results": {"notes": ["No lower state came from starting with parallel spins."]}, "run_times": {"relaxation_and_ground_state": ["The learned potential PET-MAD, first guess at the structure, which DFT may not use (6 atoms): 28 s on 4 vCPUs (Intel Xeon).", "r²SCAN single point, 5 runs (6 atoms): from 6 s (320 k-points, light settings) to 14 s (864 k-points) on 4 vCPUs (AMD EPYC), summing to 47 s.", "r²SCAN relaxation (6 atoms, 384 k-points, 7 steps): 14 s on 4 vCPUs (AMD EPYC).", "r²SCAN relaxation (6 atoms, 864 k-points, 9 steps): 17 s on 16 vCPUs (AMD EPYC).", "r²SCAN single point with band energies (6 atoms, 432 k-points, bands at 359 k-points): 7 s on 16 vCPUs (AMD EPYC).", "Together these used 12 vCPU-minutes."]}}